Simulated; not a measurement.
{"formula": "V4Fe", "space_group": "C2/m", "property": "magnetic moments under pressure", "method": {"name": "r²SCAN, from cells of slightly less and more volume with the shape and atoms relaxed, at 0 K", "program": "dft", "known_error": "In our tests of r²SCAN on three strongly magnetic metals, the net moment's fall with pressure was within 12% of the measured one in two of them, but three times too small in YFe₂, and in 29 crystals whose d ln m/d ln V was 1 or more, another meta-GGA found no magnetic order in half, and typically differed by a factor of two in the rest."}, "notes": ["The remaining notes are on the crystal's structure and ground state.", "r²SCAN puts the magnetic metals Cr, Fe and Co too low in energy beside many of their compounds, so one that has been made can seem unstable, most of all where that element is among its competing phases.", "r²SCAN can give a metal moments that are too large, or that the real one lacks, and can choose the wrong order."], "caution": "Some of these results are doubtful; see the notes after them.", "values": {"log_moment_slope_with_log_volume": null, "hydrostatic_bulk_modulus_GPa": null}, "structure": {"cell": {"a": 12.001, "b": 4.126, "c": 2.586, "beta": 98.04}, "sites": [["V", "4i", 0.2005, 0, 0.8061], ["V", "4i", 0.4022, 0, 0.6023], ["Fe", "2a", 0, 0, 0]], "relaxed_in": "r²SCAN", "starting_structure": "a calculated one from the Alexandria database"}, "ground_state": {"method": "r²SCAN", "program": "dft", "energy_above_hull_meV_per_atom": 41, "magnetic_order": "ferrimagnetic", "kind_of_order_is_decided_in_this_method": false}, "notes_on_the_results": {"notes": ["Under pressure the cell's shape doesn't follow smoothly, so the numbers that follow may be far off, and don't count as results. With 2% less and more volume (steps of 0.02 in ln V), and the shape and atoms relaxed, in the same magnetic order, the pressure changes by +3.34 and −2.60 GPa, which is a bulk modulus of 149 GPa. Each 1% of volume changes a by 0.48%, b by 0.27% and c by 0.28%, and the angles too. The integral of the spin density's size, which is 0.76 μB per atom, changes by −11.26% when squeezed and by +13.76% when stretched, so d ln m/d ln V is 6.26. The net moment changes by −0.130 and +0.178 μB per formula unit.", "The remaining notes are on the crystal's structure and ground state.", "The magnetic order is undecided, since the lowest states are too close to rank with confidence."]}, "run_times": {"this_property": ["r²SCAN relaxation in a fixed cell, 9 runs (5 atoms, 1,440 k-points, spin-polarised): from 21 s (1 step) to 40 s (4 steps) on 16 vCPUs (AMD EPYC), summing to 4.6 min."]}}